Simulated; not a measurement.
{"formula": "Nd3BeCrS7", "space_group": "P6_3", "property": "electric field gradients and quadrupole couplings", "method": {"name": "r²SCAN", "program": "our DFT code", "known_error": "In our tests on 74 crystals, none a known magnet or with a U, 83 quadrupole couplings lay typically 10% from the measured ones, but small ones can be far off, and in four salts with nearly degenerate d orbitals Fe's Mössbauer splittings were mostly 1.6 to 3 times too large."}, "notes": ["The gradients are for atoms at rest. Vzz is the tensor's principal value of largest size. A coupling is the size of eQVzz/h, for the isotope's tabulated quadrupole moment Q (Stone, IAEA, INDC(NDS)-0833, 2021). A site's number counts its element's sites in the structure's order.", "The gradients are those of the magnetic state, whose order, uneven filling of the orbitals or slight distortion can give a site a gradient or an asymmetry that the structure's symmetry forbids. Where it makes a site's atoms differ, the largest is given. An NQR line leaves out the hyperfine field of that order, which would split it.", "Any hyperfine field from the 4f moments of Nd is left out.", "The remaining notes are on the crystal's structure and ground state.", "Nd is calculated as trivalent, with its 4f electrons held in the core, so their moment and levels are left out. Its PAW file is pslibrary's, regenerated with an added f projector that was set by agreement with VASP.", "r²SCAN can choose the wrong magnetic order, or give one to a crystal that really has none."], "caution": "Some of these results are doubtful; see the notes after them.", "structure": {"cell": {"a": 9.897, "c": 6.065}, "sites": [["Nd", "6c", 0.1518, 0.3926, 0], ["Be", "2b", "1/3", "2/3", 0.4134], ["Cr", "2a", 0, 0, 0.3169], ["S", "2b", "1/3", "2/3", 0.76], ["S", "6c", 0.0873, 0.22, 0.5725], ["S", "6c", 0.1056, 0.5823, 0.2858]], "relaxed_in": "r²SCAN", "starting_structure": "a calculated one from the Materials Project"}, "values": {"sites": {"Nd": {"Vzz_1e21_V_per_m2": null}, "Be": {"Vzz_1e21_V_per_m2": 0.081, "asymmetry": 0.0, "isotope": "9Be", "quadrupole_coupling_size_MHz": 0.104, "highest_NQR_line_MHz": 0.052}, "Cr": {"Vzz_1e21_V_per_m2": -0.98, "asymmetry": 0.0, "isotope": "53Cr", "quadrupole_coupling_size_MHz": 3.57, "highest_NQR_line_MHz": 1.78}, "S1": {"Vzz_1e21_V_per_m2": 1.86, "asymmetry": 0.0, "Vzz_axis": "along c (towards a neighbouring Be)", "isotope": "33S", "quadrupole_coupling_size_MHz": 3.11, "highest_NQR_line_MHz": 1.56}, "S2": {"Vzz_1e21_V_per_m2": -4.28, "asymmetry": 0.24, "Vzz_axis": "at right angles to c", "isotope": "33S", "quadrupole_coupling_size_MHz": 7.18, "highest_NQR_line_MHz": 3.63}, "S3": {"Vzz_1e21_V_per_m2": 2.03, "asymmetry": 0.56, "Vzz_axis": "at 36° to its shortest bond (to Be)", "isotope": "33S", "quadrupole_coupling_size_MHz": 3.41, "highest_NQR_line_MHz": 1.79}}}, "ground_state": {"method": "r²SCAN", "program": "our DFT code", "energy_above_hull_meV_per_atom": 32, "magnetic_order_without_4f_moments": "antiferromagnetic"}, "notes_on_the_results": {"notes": ["In 10²¹ V/m², Vzz comes out as +9.12 (asymmetry 0.80) at Nd. That isn't given as a value, since the 4f electrons are frozen as a round shell, which leaves out their own gradient.", "By Löwdin's projections, S1's p orbital along the axis of Vzz holds 1.50 electrons, and the two across it 1.60 each on average; S2's p orbital along the axis of Vzz holds 1.64 electrons, and the two across it 1.56 each on average; S3's p orbital along the axis of Vzz holds 1.54 electrons, and the two across it 1.59 each on average. These counts move charge from anions to cations, so they compare only between sites with like neighbours, and to about 0.03 electron. In our tests an imbalance of under 0.2 electron followed the gradient poorly.", "Where the asymmetry is near 1, Vzz's sign and axis say little.", "The remaining notes are on the crystal's structure and ground state.", "Without a U, the gap in r²SCAN of a compound with moments on an open d shell can be several times too narrow."]}, "run_times": {"this_property": ["Our DFT code, r²SCAN single point with electric field gradients (24 atoms, 96 k-points, spin-polarised): 37 s on 16 vCPUs (AMD EPYC).", "Our DFT code, r²SCAN single point (24 atoms, 96 k-points, spin-polarised): 67 s on 16 vCPUs (AMD EPYC).", "Together these used 28 vCPU-minutes."]}}